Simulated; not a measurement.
{"formula": "SrCaZnF6", "space_group": "P-31c", "property": "phonon spectrum", "method": {"name": "harmonic phonons by finite displacements in r²SCAN", "program": "Our DFT code for the forces and phonopy 4.13 for the interpolation, with our own scripts for the force constants and sums", "known_error": "In our tests of r²SCAN, 11 of 136 crystals with a measured structure had an imaginary mode, and in 7 crystals whose lowest mode was at 20i to 73i cm⁻¹, VASP's lay within 9 cm⁻¹ of it."}, "notes": ["The force constants are from frozen waves at 4 distinct wavevectors, on a superlattice that is at least 11 Å across.", "The LO–TO splitting is from Born charges and ε∞ found by perturbation theory in our DFT code with r²SCAN.", "The optical frequencies at Γ are without the shift of the longitudinal modes.", "The zone's boundary is listed only where a wave doubles the cell.", "The dispersion's lines are in the reciprocal axes of the conventional cell, and run from Γ up to the wave that doubles the primitive cell. A point with * is interpolated, which is least sure for the lowest branches, and can make a real mode imaginary. At ζ = 0 the longitudinal modes have their shift for that direction.", "A negative frequency is an imaginary one.", "The remaining notes are on the crystal's structure and ground state.", "The gap of a halide in r²SCAN is typically 25 to 35% too narrow, by our tests."], "structure": {"cell": {"a": 5.608, "c": 10.222}, "sites": [["Sr", "2b", 0, 0, 0], ["Ca", "2c", "1/3", "2/3", 0.25], ["Zn", "2d", "2/3", "1/3", 0.25], ["F", "12i", 0.028, 0.3667, 0.6395]], "relaxed_in": "r²SCAN", "starting_structure": "a calculated one from the Alexandria database"}, "values": {"has_imaginary_modes": null, "highest_frequency_cm-1": 471, "optical_frequencies_at_gamma_cm-1": [61, 88, 88, 88, 88, 88, 109, 120, 120, 122, 122, 136, 149, 149, 155, 183, 183, 188, 192, 192, 205, 213, 215, 234, 234, 240, 240, 258, 258, 258, 258, 302, 302, 302, 302, 325, 325, 325, 325, 332, 332, 337, 359, 368, 380, 380, 383, 383, 432, 438, 453], "highest_longitudinal_frequency_at_gamma_cm-1": 471, "frequencies_at_zone_boundary_cm-1": {"M": [-2, 51, 61, 64, 78, 84, 89, 93, 100, 102, 109, 116, 120, 130, 139, 143, 153, 156, 162, 175, 185, 189, 193, 196, 202, 219, 236, 237, 243, 248, 257, 259, 260, 261, 298, 304, 317, 324, 324, 329, 332, 339, 349, 350, 354, 355, 376, 381, 386, 390, 412, 428, 444, 450], "A": [51, 51, 51, 51, 63, 63, 106, 106, 107, 107, 107, 107, 139, 139, 139, 139, 148, 148, 187, 187, 187, 187, 194, 194, 218, 218, 237, 237, 237, 237, 258, 258, 258, 258, 302, 302, 302, 302, 326, 326, 329, 329, 329, 329, 363, 363, 382, 382, 382, 382, 434, 434, 458, 458], "L": [55, 55, 58, 58, 71, 71, 89, 89, 104, 104, 112, 112, 124, 124, 144, 144, 150, 150, 165, 165, 191, 191, 192, 192, 223, 223, 233, 233, 244, 244, 256, 256, 262, 262, 304, 304, 313, 313, 327, 327, 337, 337, 342, 342, 359, 359, 381, 381, 389, 389, 423, 423, 444, 444]}, "dispersion_cm-1": {"(ζ, 0, 0)": {"ζ = 0": [0, 0, 0, 61, 88, 88, 88, 88, 89, 109, 120, 121, 122, 122, 136, 149, 155, 166, 183, 188, 192, 192, 193, 205, 213, 215, 234, 235, 240, 240, 258, 258, 258, 258, 302, 302, 302, 303, 325, 325, 325, 332, 332, 337, 359, 368, 378, 380, 383, 383, 432, 438, 453, 471], "ζ = 1/4*": [34, 49, 57, 73, 78, 79, 83, 84, 96, 102, 116, 119, 122, 130, 132, 141, 145, 157, 171, 178, 193, 194, 203, 205, 211, 220, 231, 235, 236, 246, 255, 258, 259, 262, 299, 303, 304, 312, 327, 328, 330, 335, 337, 341, 363, 374, 378, 380, 382, 384, 429, 431, 438, 464], "ζ = 1/2": [-2, 51, 61, 64, 78, 84, 89, 93, 100, 102, 109, 116, 120, 130, 139, 143, 153, 156, 162, 175, 185, 189, 193, 196, 202, 219, 236, 237, 243, 248, 257, 259, 260, 261, 298, 304, 317, 324, 324, 329, 332, 339, 349, 350, 354, 355, 376, 381, 386, 390, 412, 428, 444, 450]}, "(ζ, ζ, 0)": {"ζ = 0": [0, 0, 0, 61, 88, 88, 88, 88, 89, 109, 120, 121, 122, 122, 136, 149, 155, 166, 183, 188, 192, 192, 193, 205, 213, 215, 234, 235, 240, 240, 258, 258, 258, 258, 302, 302, 302, 303, 325, 325, 325, 332, 332, 337, 359, 368, 378, 380, 383, 383, 432, 438, 453, 471], "ζ = 1/3*": [61, 61, 66, 66, 78, 78, 80, 81, 89, 89, 100, 108, 114, 134, 146, 146, 158, 158, 175, 175, 186, 186, 203, 203, 207, 208, 230, 230, 236, 245, 247, 258, 269, 269, 307, 307, 314, 324, 327, 327, 333, 333, 339, 355, 357, 357, 376, 376, 392, 392, 411, 439, 440, 440], "ζ = 1/2": [-2, 51, 61, 64, 78, 84, 89, 93, 100, 102, 109, 116, 120, 130, 139, 143, 153, 156, 162, 175, 185, 189, 193, 196, 202, 219, 236, 237, 243, 248, 257, 259, 260, 261, 298, 304, 317, 324, 324, 329, 332, 339, 349, 350, 354, 355, 376, 381, 386, 390, 412, 428, 444, 450]}, "(0, 0, ζ)": {"ζ = 0": [0, 0, 0, 88, 88, 88, 88, 88, 99, 109, 120, 120, 122, 122, 146, 149, 149, 155, 183, 183, 188, 192, 192, 205, 213, 216, 234, 234, 240, 240, 258, 258, 258, 258, 302, 302, 302, 302, 325, 325, 325, 328, 332, 332, 359, 368, 380, 380, 383, 383, 432, 438, 453, 461], "ζ = 1/4*": [26, 26, 34, 72, 72, 82, 97, 97, 102, 108, 117, 117, 128, 128, 146, 147, 147, 153, 184, 184, 187, 191, 191, 205, 211, 219, 235, 235, 239, 239, 257, 257, 258, 258, 302, 302, 302, 302, 326, 326, 326, 327, 331, 331, 360, 367, 381, 381, 383, 383, 433, 437, 455, 460], "ζ = 1/2": [51, 51, 51, 51, 63, 63, 106, 106, 107, 107, 107, 107, 139, 139, 139, 139, 148, 148, 187, 187, 187, 187, 194, 194, 218, 218, 237, 237, 237, 237, 258, 258, 258, 258, 302, 302, 302, 302, 326, 326, 329, 329, 329, 329, 363, 363, 382, 382, 382, 382, 434, 434, 458, 458]}}, "density_of_states": {"bin_width_cm-1": 25, "percent_of_modes": [0, 2, 6, 8, 8, 6, 5, 7, 7, 7, 7, 0, 7, 11, 4, 7, 1, 5, 1], "percent_imaginary": "<0.1"}, "mean_frequency_cm-1": null, "zero_point_energy_meV_per_atom": null, "vibrational_entropy_J_per_K_mol_atoms": null, "isochoric_heat_capacity_J_per_K_mol_atoms": null}, "ground_state": {"method": "r²SCAN", "program": "our DFT code", "energy_above_hull_meV_per_atom": 72, "magnetic_order": "none"}, "notes_on_the_results": {"notes": ["It isn't settled whether any mode is imaginary. The lowest calculated mode is 2i cm⁻¹ at M. That mode's stiffness is within the calculation's noise of zero. It has 48% of its kinetic energy on Sr, 25% on F and 21% on Ca.", "The sums over the modes don't count as values, since they need every mode to be real, which is in doubt. The sums over the zone give a mean frequency of 233 cm⁻¹, a zero-point energy of 43.3 meV per atom, and at 298 K an entropy of 27.6 and a heat capacity of 22.1 J/(K·mol of atoms). The lowest gap in the spectrum runs from 270 to 298 cm⁻¹."]}, "run_times": {"this_property": ["Our DFT code, r²SCAN single point (18 atoms, 4×4×4 k-mesh): 16 s on 4 vCPUs (AMD EPYC).", "Our DFT code, r²SCAN single point, 47 runs: from 7 s (18 atoms, 4×4×4 k-mesh) to 27 s (36 atoms, 32 k-points) on 16 vCPUs (AMD EPYC), summing to 14 min.", "Our DFT code, r²SCAN DFPT permittivity and Born charges with their ground state (18 atoms, 48 k-points, further k-points of its own for the field's response): 16 s on 16 vCPUs (AMD EPYC).", "phonopy, phonon spectrum and thermal properties from given force constants (18 atoms): 5 s on 4 vCPUs (AMD EPYC).", "phonopy, phonon density of states from given force constants (18 atoms): 3 s on 4 vCPUs (AMD EPYC).", "phonopy, phonon dispersion from given force constants (18 atoms): 2 s on 4 vCPUs (AMD EPYC).", "Together these used 3.8 vCPU-hours."]}}